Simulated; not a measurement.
{"formula": "FeNi7Rh2", "space_group": "P-1", "property": "orbital make-up of the electronic states", "method": {"name": "r²SCAN, with Löwdin's projections of the states", "program": "our DFT code", "known_error": "In our tests on 61 crystals, our DFT code and VASP agreed within 0.05 eV on a centre and 1 point on a share nine times in ten, but another choice of orbitals often changes a share by 10 to 60% of itself, and typically moves a centre by 0.1 eV, or by 0.3 for an early metal's d and 0.7 for a metal's p."}, "notes": ["Our DFT code projects the states on free atoms' orbitals, made orthogonal by Löwdin's method, and our own script averages over energy, so counts and shares are approximate.", "A shell's centre is the mean energy of the middle 80% of its filled states, over all its element's atoms, and its marks are the means around their 10% and 90% points. Its count includes its share of the bonds, so a formally empty shell has one too.", "Energies are from the Fermi level, and states are counted down to −12 eV. A shell may have gaps between its marks, so its centre is a mean and needn't be a level. Weight in a distant band can pull a mark far out, and the centre too.", "Densities of states are of both spins, and are converged to about 5%, except beside narrow peaks and in dips. Those at the Fermi level are averaged over about 0.1 eV, so beside a steep edge they take in its tail.", "The rest of the states lies in shells that aren't named, such as most elements' outer s, or in no orbital, as between the atoms. Most metals' empty p shells aren't projected on, so their neighbours' counts and shares take in part of that weight.", "The remaining notes are on the crystal's structure and ground state.", "r²SCAN puts the magnetic metals Cr, Fe and Co too low in energy beside many of their compounds, so one that has been made can seem unstable, most of all where that element is among its competing phases.", "r²SCAN can give a metal moments that are too large, or that the real one lacks, and can choose the wrong order."], "caution": "The crystal's structure or ground state is in some doubt; see the notes after the results.", "values": {"filled_shells": {"Fe 3d": {"electrons_per_atom": 6.5, "centre_eV": -3.54, "lower_mark_eV": -5.4, "upper_mark_eV": -1.2}, "Ni 3d": {"electrons_per_atom": 8.8, "centre_eV": -2.26, "lower_mark_eV": -4.3, "upper_mark_eV": -0.7}, "Rh 4d": {"electrons_per_atom": 8.4, "centre_eV": -3.21, "lower_mark_eV": -5.4, "upper_mark_eV": -0.7}}, "states_at_the_fermi_level_per_eV_per_atom": 0.88, "mean_states_per_eV_per_atom_in_ranges_from_the_fermi_level": {"−1.5 to 0 eV": 1.65, "−0.3 to 0 eV": 0.84, "0 to 0.3 eV": 0.88, "0 to 1.5 eV": 0.81}, "shares_at_the_fermi_level_percent": {"Ni 3d": 72, "Rh 4d": 15, "Fe 3d": 5, "the rest": 8}, "states_at_the_fermi_level_per_eV_per_atom_of_its_element": {"Fe 3d": 0.42, "Ni 3d": 0.91, "Rh 4d": 0.65}}, "structure": {"cell": {"a": 4.38, "b": 4.382, "c": 6.687, "alpha": 102.56, "beta": 108.71, "gamma": 99.9}, "sites": [["Fe", "1a", 0, 0, 0], ["Ni", "1g", 0, 0.5, 0.5], ["Ni", "2i", 0.1982, 0.5958, 0.1979], ["Ni", "2i", 0.3966, 0.6971, 0.8973], ["Ni", "2i", 0.4064, 0.2095, 0.3995], ["Rh", "2i", 0.2064, 0.1028, 0.7044]], "relaxed_in": "r²SCAN", "starting_structure": "a calculated one from the Alexandria database"}, "ground_state": {"method": "r²SCAN", "program": "our DFT code", "energy_above_hull_meV_per_atom": 16, "magnetic_order": "ferromagnetic"}, "notes_on_the_results": {"notes": ["Within 1.5 eV of the Fermi level the density of states, per eV and atom and averaged over about 0.1 eV, is highest (2.45) at the lower end of that range. Within 1.5 eV of the Fermi level it is lowest (0.48) at the upper end of that range.", "The remaining notes are on the crystal's structure and ground state.", "The ground state leaves out spin–orbit coupling, which is strong on Rh, and can change or remove the moments, and with them the order and any gap."]}, "run_times": {"this_property": ["Our DFT code, r²SCAN single point with density of states (10 atoms, 486 k-points, 2,816-point k-mesh for the density of states, spin-polarised): 3.0 min on 16 vCPUs (AMD EPYC)."]}}